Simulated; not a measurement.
{"formula": "TbOCl", "space_group": "P4/nmm", "property": "phonon spectrum", "method": {"name": "harmonic phonons by finite displacements in r²SCAN", "program": "Our DFT code for the forces and phonopy 4.13 for the interpolation, with our own scripts for the force constants and sums", "known_error": "In our tests of r²SCAN on insulators without moments, the highest optical frequency at Γ, without any longitudinal shift, was typically 1.3% from the measured one (91 crystals) and the entropy at 298 K 1.2% (62), with nine in ten within about 6 and 4%, but one soft polar mode was 30% too low."}, "notes": ["The force constants are from frozen waves at 15 distinct wavevectors, on a superlattice that is at least 20 Å across.", "The LO–TO splitting is from Born charges and ε∞ found by perturbation theory in our DFT code with r²SCAN.", "The optical frequencies at Γ are without the shift of the longitudinal modes.", "The sums over the modes are given whether or not the crystal survives to each temperature, and leave out anharmonicity and thermal expansion.", "The sums also lack the part of the 4f electrons that are held in the core.", "An instability between the calculated wavevectors could be missed, as could a weak one to a uniform strain.", "The Debye temperature is that of a Debye spectrum with the same mean frequency, and can lie far from the usual one, which rests on the sound waves.", "The dispersion's lines are in the reciprocal axes of the conventional cell, and run from Γ up to the wave that doubles the primitive cell. A point with * is interpolated, which is least sure for the lowest branches, and can make a real mode imaginary. At ζ = 0 the longitudinal modes have their shift for that direction.", "Our tests of these vibrations against measurement had no crystal with a partly filled 4f shell in the core.", "The remaining notes are on the crystal's structure and ground state.", "Tb is calculated as trivalent, with its 4f electrons held in the core, so their moment and levels are left out. Its PAW file is pslibrary's, regenerated with an added f projector that was set by agreement with VASP.", "Tb's filled 4f level can really lie above the anions' bands, and narrow the gap greatly.", "The gap in r²SCAN is usually too narrow, unless a real 4f level lies inside it."], "structure": {"origin_choice": 2, "cell": {"a": 3.903, "c": 6.687}, "sites": [["Tb", "2c", 0.25, 0.25, 0.1687], ["O", "2a", 0.75, 0.25, 0], ["Cl", "2c", 0.25, 0.25, 0.6293]], "relaxed_in": "r²SCAN", "starting_structure": "a calculated one from the Open Quantum Materials Database"}, "values": {"has_imaginary_modes": false, "highest_frequency_cm-1": 608, "optical_frequencies_at_gamma_cm-1": [101, 101, 118, 118, 155, 178, 196, 196, 233, 369, 369, 392, 510, 526, 526], "highest_longitudinal_frequency_at_gamma_cm-1": 578, "frequencies_at_zone_boundary_cm-1": {"Z": [38, 38, 62, 95, 95, 120, 120, 158, 195, 195, 232, 232, 369, 369, 392, 526, 526, 578], "M": [72, 72, 121, 121, 127, 127, 194, 194, 197, 197, 219, 219, 346, 346, 368, 368, 608, 608], "R": [84, 84, 102, 102, 117, 117, 153, 153, 196, 196, 222, 222, 413, 413, 459, 459, 531, 531], "X": [100, 100, 102, 102, 131, 131, 154, 154, 187, 187, 214, 214, 412, 412, 459, 459, 536, 536], "A": [106, 106, 110, 110, 129, 129, 192, 192, 200, 200, 209, 209, 346, 346, 369, 369, 601, 601]}, "dispersion_cm-1": {"(ζ, 0, 0)": {"ζ = 0": [0, 0, 0, 101, 118, 118, 144, 155, 178, 196, 196, 233, 369, 392, 510, 526, 526, 528], "ζ = 1/8*": [25, 33, 52, 106, 118, 131, 140, 152, 177, 193, 199, 231, 377, 391, 492, 522, 528, 536], "ζ = 1/4": [52, 63, 94, 115, 119, 133, 146, 157, 176, 185, 202, 228, 391, 398, 465, 508, 530, 541], "ζ = 3/8*": [79, 85, 109, 112, 127, 136, 140, 171, 179, 181, 207, 222, 396, 428, 436, 487, 533, 540], "ζ = 1/2": [100, 100, 102, 102, 131, 131, 154, 154, 187, 187, 214, 214, 412, 412, 459, 459, 536, 536]}, "(ζ, ζ, 0)": {"ζ = 0": [0, 0, 0, 101, 118, 118, 144, 155, 178, 196, 196, 233, 369, 392, 510, 526, 526, 528], "ζ = 1/8*": [36, 44, 72, 99, 126, 133, 147, 148, 178, 193, 200, 231, 363, 391, 482, 508, 541, 548], "ζ = 1/4": [74, 82, 91, 114, 128, 136, 152, 161, 186, 186, 208, 229, 352, 386, 437, 455, 571, 573], "ζ = 3/8*": [77, 86, 115, 116, 120, 131, 176, 185, 190, 196, 216, 225, 346, 376, 384, 390, 597, 597], "ζ = 1/2": [72, 72, 121, 121, 127, 127, 194, 194, 197, 197, 219, 219, 346, 346, 368, 368, 608, 608]}, "(0, 0, ζ)": {"ζ = 0": [0, 0, 0, 101, 101, 118, 118, 178, 196, 196, 226, 233, 369, 369, 392, 526, 526, 578], "ζ = 1/8*": [14, 14, 22, 100, 100, 119, 119, 175, 196, 196, 226, 233, 369, 369, 391, 526, 526, 578], "ζ = 1/4*": [27, 27, 41, 98, 98, 119, 119, 169, 196, 196, 228, 233, 369, 369, 391, 526, 526, 578], "ζ = 3/8*": [35, 35, 56, 96, 96, 119, 119, 161, 195, 195, 230, 232, 369, 369, 392, 526, 526, 578], "ζ = 1/2": [38, 38, 62, 95, 95, 120, 120, 158, 195, 195, 232, 232, 369, 369, 392, 526, 526, 578]}}, "density_of_states": {"bin_width_cm-1": 40, "percent_of_modes": [1, 5, 19, 14, 17, 11, 0, 0, 2, 10, 5, 4, 3, 5, 5, 0]}, "mean_frequency_cm-1": 251, "mean_frequency_by_element_cm-1": {"Tb": 134, "O": 449, "Cl": 168}, "debye_temperature_of_the_mean_frequency_K": 481, "widest_gap_cm-1": 113, "branch_groups": [{"branches": 12, "range_cm-1": [0, 233], "kinetic_energy_percent": {"Cl": 49, "Tb": 49}}, {"branches": 6, "range_cm-1": [346, 608], "kinetic_energy_percent": {"O": 96}}], "zero_point_energy_meV_per_atom": 46.6, "vibrational_free_energy_meV_per_atom": {"50 K": 46, "100 K": 43, "200 K": 28, "298 K": 4, "600 K": -109, "1000 K": -318}, "vibrational_entropy_J_per_K_mol_atoms": {"50 K": 2.6, "100 K": 8.7, "200 K": 19.5, "298 K": 27.5, "600 K": 43.5, "1000 K": 56.0}, "isochoric_heat_capacity_J_per_K_mol_atoms": {"50 K": 5.5, "100 K": 12.2, "200 K": 18.7, "298 K": 21.5, "600 K": 23.9, "1000 K": 24.6}, "isochoric_specific_heat_at_298_K_J_per_g_K": 0.306, "mean_on_site_force_constant_N_per_m": {"Tb": 213, "O": 200, "Cl": 66}, "rms_displacement_along_one_axis_at_298_K_Å": {"Tb": 0.073, "O": 0.079, "Cl": 0.108}, "rms_displacement_along_one_axis_at_0_K_Å": {"Tb": 0.031, "O": 0.052, "Cl": 0.057}, "rms_displacement_by_axis_at_298_K_Å": {"Tb": {"c": 0.081, "perpendicular to c": 0.069}, "O": {"c": 0.093, "perpendicular to c": 0.07}, "Cl": {"c": 0.098, "perpendicular to c": 0.113}}}, "ground_state": {"method": "r²SCAN", "program": "our DFT code", "energy_above_hull_meV_per_atom": 0, "magnetic_order_without_4f_moments": "none"}, "notes_on_the_results": {"notes": ["The zone's boundary is listed only where a wave doubles the cell. The softest mode there has 92% of its kinetic energy on Tb, and moves the atoms mostly perpendicular to c. Tb moves furthest."]}, "run_times": {"this_property": ["Our DFT code, r²SCAN single point, 20 runs: from 8 s (6 atoms, 128 k-points) to 28 s (12 atoms, 4×4×4 k-mesh) on 4 vCPUs (AMD EPYC), summing to 7.0 min.", "Our DFT code, r²SCAN single point, 39 runs: from 11 s (24 atoms, 32 k-points) to 26 s (48 atoms, 16 k-points) on 16 vCPUs (AMD EPYC), summing to 11 min.", "Our DFT code, r²SCAN DFPT permittivity and Born charges with their ground state (6 atoms, 96 k-points, 384-point k-mesh for the field's response in a reduced basis, 1,152-point k-mesh for the sum of the electric susceptibility): 68 s on 4 vCPUs (AMD EPYC).", "phonopy, phonon spectrum and thermal properties from given force constants (6 atoms): 2 s on 4 vCPUs (AMD EPYC).", "phonopy, phonon density of states from given force constants (6 atoms): 2 s on 4 vCPUs (AMD EPYC).", "phonopy, phonon dispersion from given force constants (6 atoms): 2 s on 4 vCPUs (AMD EPYC).", "Together these used 3.6 vCPU-hours."]}}